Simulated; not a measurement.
{"material": "amorphous Zr₀.₇Er₀.₃O₁.₈₅ on Si", "family": "amorphous insulators on silicon, germanium and other cubic channels", "design": {"channel": "Si", "host": "Zr", "guest": "Er", "share": 0.3, "nitrogen": 0}, "what": "one periodic stack of amorphous Zr₀.₇Er₀.₃O₁.₈₅ and Si(001), with two interfaces", "formula": "Er12Zr28O90Si88", "method": "A stack is periodic, with two abrupt interfaces on Si(001), and has no native oxide, interlayer, hydrogen or fixed charge. The insulator has just enough extra anions to take the electrons of the faces' cut bonds. The insulator was melted and quenched between the faces by the learned potential PET-MAD, with every mass set to 25 u, under restraints that keep the channel whole, its back bonds free of anions, the anions apart and the film unpolarised. Then r²SCAN relaxed it for up to about eight steps at one k-point, with the channel's inner planes held, and lined up the two sides by the potentials at their atoms. The insulator's edges are medians over 6 cells of the glass alone, which PET-MAD quenched and r²SCAN relaxed. They are from PBE0 with 1/ε∞ of exact exchange, in one snapshot of PET-MAD's zero-point and 300 K vibrations. The channel's edges are HSE06's at r²SCAN's lattice, with the valence edge raised as spin–orbit coupling raises r²SCAN's. The code is our DFT code, but for the channel's lattice and spin–orbit shift and the glass's ε∞, which are VASP's.", "check_against_measurements": {"summary": "This method failed its check, against internal photoemission from one group on 12 channels and photoemission from seven groups on silicon. Between channels, a change in the insulator's conduction edge over the channel's valence edge was 0.68 eV off (root mean square), where 0.5 was allowed and predicting no change gives 0.70. A change of insulator was 0.69 eV off for electrons, against 0.64, and 0.87 for holes, against 0.92. Without silica, both were about twice as far off as predicting no change. Against internal photoemission, the conduction edges of insulators other than silica lay 0.5 eV too low on silicon, on average, and 0.5 eV too high on germanium. Barriers for holes were 0.7 eV too high on average, and Al₂O₃'s and HfO₂'s on silicon 0.9 to 2.3 eV too high. Nine of the alloy channels weren't compared, SiGe among them. The channel's gap, which the barrier for electrons subtracts, is unchecked, as are the density, the permittivity and the bonds.", "properties": {}}, "known_limit": "Where our DFT code holds a lanthanide's 4f shell in the core, it uses pslibrary's PAW files with an added f projector. That projector was set by agreement with VASP, so a repeat in VASP isn't wholly independent.", "caveats": ["The potential feels no long-range field, and it sets where the ions near the interface end up, and so the interface's dipole. Melting eight pairs again in r²SCAN moved their mean barriers by up to 0.7 eV, and the standard errors leave that out.", "A stack has a gap if r²SCAN gives it over 0.3 eV at its one k-point. The others are averaged in, and the mean is unsound if they are the majority.", "The learned potential treated Er as Y. DFT has Er with its 4f shell in the core, so the edges leave out any 4f levels.", "By our own rule, a cell is partly crystallised if its cations' strongest Bragg peak is over half a perfect crystal's. Glassy ones have 0.15 to 0.4 of it, and some lie between.", "The hybrid's gaps of these glasses can miss those of real films by about 2 eV either way. Silica's is 9.9 eV against a measured 8.9 (Afanas'ev and Stesmans, 2000)."], "why_null": "On silicon, melts by this potential put the conduction edges of Al₂O₃, AlN and ZrO₂ 0.9 to 1.7 eV below those from internal photoemission, so such melts' barriers are left null where the cations are mostly Al or mostly Zr.", "against_photoemission": "This very pair wasn't compared. In the check's ZrO₂ on Si, the insulator's conduction edge over the channel's valence edge is 0.57 eV below the median of 3 series of measurements (whose values span 1.0 eV), and the barrier for holes is 0.30 eV above the median of 3 series of measurements (whose values span 0.6 eV). This design may miss by another amount.", "this_stack": {"electron_barrier_ev": null, "hole_barrier_ev": null, "r2scan_gap_at_one_k_point_ev": 1.297}, "mean_of_all_stacks": {"electron_barrier_ev": null, "hole_barrier_ev": null, "percent_with_a_gap": 90.0}, "partly_crystallised": false, "strongest_bragg_peak_of_the_cations": 0.324, "mean_atom_of_the_channel_faces": {"bonds_to_insulator_anions": 2.0, "bonds_to_insulator_cations": 0.0, "bonds_along_the_face": 0.0, "share_with_under_four_bonds": 0.0}, "largest_force_left_ev_angstrom": 0.083, "quench_ps": 14.1, "structure_from_learned_potential": {"lattice_angstrom": [[10.88, 0.0, 0.0], [0.0, 10.88, 0.0], [0.0, 0.0, 30.586]], "sites_fractional": [["Si", 0.9872, 0.9681, 0.4489], ["Si", 0.2798, 0.2757, 0.4353], ["Si", 0.0116, 0.5134, 0.4389], ["Si", 0.2247, 0.7197, 0.4435], ["Si", 0.4993, 0.02, 0.4454], ["Si", 0.7201, 0.2193, 0.4505], ["Si", 0.4906, 0.4744, 0.4436], ["Si", 0.7658, 0.7702, 0.4515], ["Si", 0.1257, 0.377, 0.3962], ["Si", 0.3818, 0.1282, 0.3945], ["Si", 0.1253, 0.8707, 0.4008], ["Si", 0.379, 0.6215, 0.4016], ["Si", 0.629, 0.3644, 0.4008], ["Si", 0.8749, 0.1188, 0.4069], ["Si", 0.6218, 0.8761, 0.4055], ["Si", 0.8676, 0.6306, 0.4012], ["Si", 0.9958, 0.2443, 0.3576], ["Si", 0.2481, 0.9992, 0.3559], ["Si", 0.9973, 0.7495, 0.3557], ["Si", 0.2534, 0.5025, 0.3544], ["Si", 0.5051, 0.2528, 0.3528], ["Si", 0.749, 0.9989, 0.3587], ["Si", 0.5019, 0.7514, 0.358], ["Si", 0.7484, 0.4995, 0.3571], ["Si", 0.125, 0.125, 0.3112], ["Si", 0.375, 0.375, 0.3112], ["Si", 0.125, 0.625, 0.3112], ["Si", 0.375, 0.875, 0.3112], ["Si", 0.625, 0.125, 0.3112], ["Si", 0.875, 0.375, 0.3112], ["Si", 0.625, 0.625, 0.3112], ["Si", 0.875, 0.875, 0.3112], ["Si", 0.0, 0.0, 0.2668], ["Si", 0.25, 0.25, 0.2668], ["Si", 0.0, 0.5, 0.2668], ["Si", 0.25, 0.75, 0.2668], ["Si", 0.5, 0.0, 0.2668], ["Si", 0.75, 0.25, 0.2668], ["Si", 0.5, 0.5, 0.2668], ["Si", 0.75, 0.75, 0.2668], ["Si", 0.125, 0.375, 0.2223], ["Si", 0.375, 0.125, 0.2223], ["Si", 0.125, 0.875, 0.2223], ["Si", 0.375, 0.625, 0.2223], ["Si", 0.625, 0.375, 0.2223], ["Si", 0.875, 0.125, 0.2223], ["Si", 0.625, 0.875, 0.2223], ["Si", 0.875, 0.625, 0.2223], ["Si", 0.0, 0.25, 0.1779], ["Si", 0.25, 0.0, 0.1779], ["Si", 0.0, 0.75, 0.1779], ["Si", 0.25, 0.5, 0.1779], ["Si", 0.5, 0.25, 0.1779], ["Si", 0.75, 0.0, 0.1779], ["Si", 0.5, 0.75, 0.1779], ["Si", 0.75, 0.5, 0.1779], ["Si", 0.125, 0.125, 0.1334], ["Si", 0.375, 0.375, 0.1334], ["Si", 0.125, 0.625, 0.1334], ["Si", 0.375, 0.875, 0.1334], ["Si", 0.625, 0.125, 0.1334], ["Si", 0.875, 0.375, 0.1334], ["Si", 0.625, 0.625, 0.1334], ["Si", 0.875, 0.875, 0.1334], ["Si", 0.0052, 0.9916, 0.0882], ["Si", 0.2568, 0.2469, 0.0893], ["Si", 0.9977, 0.5017, 0.0887], ["Si", 0.2528, 0.7497, 0.0848], ["Si", 0.5004, 0.9944, 0.0889], ["Si", 0.75, 0.2543, 0.0885], ["Si", 0.4983, 0.4984, 0.0863], ["Si", 0.7555, 0.7475, 0.0886], ["Si", 0.1333, 0.3799, 0.0484], ["Si", 0.3724, 0.1131, 0.0436], ["Si", 0.129, 0.8757, 0.0372], ["Si", 0.3762, 0.6203, 0.038], ["Si", 0.6291, 0.3788, 0.0403], ["Si", 0.8774, 0.1214, 0.0485], ["Si", 0.6298, 0.8707, 0.0453], ["Si", 0.8754, 0.6241, 0.041], ["Si", 0.0243, 0.2339, 0.0106], ["Si", 0.226, 0.0296, 0.9899], ["Si", 0.0166, 0.7305, 0.9945], ["Si", 0.2166, 0.5164, 0.9952], ["Si", 0.523, 0.2179, 0.0051], ["Si", 0.7343, 0.0202, 0.0032], ["Si", 0.5273, 0.7335, 0.9985], ["Si", 0.7335, 0.5251, 0.9923], ["Er", 0.1673, 0.7696, 0.8355], ["O", 0.8614, 0.6225, 0.6686], ["Zr", 0.8714, 0.2706, 0.9182], ["O", 0.6367, 0.6384, 0.981], ["Er", 0.1842, 0.1952, 0.7304], ["O", 0.1218, 0.1386, 0.9878], ["O", 0.0261, 0.3073, 0.7461], ["O", 0.6624, 0.3162, 0.5809], ["O", 0.6952, 0.6568, 0.7434], ["O", 0.939, 0.2864, 0.5997], ["O", 0.1499, 0.2027, 0.5541], ["Zr", 0.1946, 0.8269, 0.7275], ["O", 0.5222, 0.8614, 0.6169], ["Zr", 0.416, 0.0142, 0.6503], ["O", 0.9768, 0.1182, 0.9056], ["O", 0.1136, 0.6205, 0.4504], ["O", 0.7374, 0.0413, 0.5624], ["O", 0.0486, 0.6228, 0.8706], ["Zr", 0.6177, 0.172, 0.5431], ["O", 0.7003, 0.2369, 0.9019], ["O", 0.9614, 0.7807, 0.947], ["Zr", 0.6501, 0.8306, 0.7283], ["O", 0.7754, 0.0454, 0.8412], ["O", 0.4077, 0.4732, 0.5536], ["Zr", 0.9329, 0.9747, 0.7981], ["O", 0.4956, 0.5045, 0.9173], ["Er", 0.4047, 0.8965, 0.9023], ["O", 0.2359, 0.4468, 0.9474], ["O", 0.1332, 0.4048, 0.8192], ["O", 0.3716, 0.1802, 0.6817], ["O", 0.3335, 0.3597, 0.7466], ["O", 0.223, 0.266, 0.8847], ["O", 0.6809, 0.5781, 0.8534], ["O", 0.8218, 0.3903, 0.6796], ["O", 0.5972, 0.3063, 0.6655], ["O", 0.0217, 0.1445, 0.8176], ["O", 0.2789, 0.9941, 0.5935], ["O", 0.2355, 0.2102, 0.4801], ["O", 0.3745, 0.3809, 0.4592], ["Er", 0.9114, 0.938, 0.551], ["O", 0.4118, 0.9864, 0.4856], ["O", 0.8178, 0.5646, 0.5639], ["O", 0.177, 0.4873, 0.5299], ["O", 0.4676, 0.8114, 0.9599], ["Zr", 0.6373, 0.1933, 0.8445], ["O", 0.8037, 0.1009, 0.6502], ["O", 0.7953, 0.4865, 0.9454], ["O", 0.63, 0.1216, 0.99], ["O", 0.5604, 0.9758, 0.6883], ["Zr", 0.9407, 0.9954, 0.6794], ["O", 0.8912, 0.491, 0.7765], ["O", 0.039, 0.9268, 0.8583], ["Zr", 0.1489, 0.104, 0.8636], ["O", 0.6064, 0.1177, 0.4656], ["O", 0.3893, 0.5099, 0.6572], ["O", 0.9493, 0.0516, 0.7394], ["O", 0.7538, 0.3015, 0.8094], ["Zr", 0.7716, 0.2744, 0.635], ["O", 0.951, 0.4455, 0.4796], ["O", 0.1728, 0.5951, 0.6988], ["O", 0.8739, 0.8738, 0.4669], ["O", 0.5662, 0.5175, 0.4865], ["Zr", 0.399, 0.0243, 0.7948], ["Er", 0.6863, 0.4998, 0.7904], ["Er", 0.675, 0.5429, 0.6821], ["Er", 0.8397, 0.6171, 0.8923], ["O", 0.4688, 0.2933, 0.8557], ["O", 0.3249, 0.7281, 0.8752], ["O", 0.7771, 0.8779, 0.7787], ["Zr", 0.3232, 0.3548, 0.8162], ["O", 0.0623, 0.8468, 0.7749], ["O", 0.5642, 0.4424, 0.7331], ["Zr", 0.9031, 0.6722, 0.6096], ["O", 0.0378, 0.7866, 0.5774], ["O", 0.52, 0.168, 0.7749], ["O", 0.2549, 0.0015, 0.9384], ["O", 0.306, 0.4863, 0.8658], ["O", 0.0456, 0.5436, 0.606], ["O", 0.5281, 0.0274, 0.8513], ["O", 0.2773, 0.9658, 0.8437], ["O", 0.4578, 0.5249, 0.8043], ["Zr", 0.3917, 0.3606, 0.9156], ["Er", 0.9801, 0.4822, 0.711], ["O", 0.5989, 0.5742, 0.6128], ["O", 0.7928, 0.8241, 0.5949], ["Zr", 0.3045, 0.6271, 0.5413], ["Er", 0.9718, 0.4342, 0.5484], ["Zr", 0.1565, 0.8729, 0.6188], ["O", 0.2619, 0.3382, 0.6052], ["O", 0.0189, 0.0144, 0.6059], ["Zr", 0.4955, 0.2729, 0.7214], ["O", 0.281, 0.7211, 0.7698], ["O", 0.5455, 0.0986, 0.6094], ["Er", 0.2482, 0.0392, 0.5215], ["O", 0.7812, 0.8835, 0.6816], ["O", 0.1119, 0.3569, 0.6679], ["Zr", 0.9089, 0.9299, 0.9102], ["O", 0.2702, 0.1753, 0.8025], ["O", 0.9539, 0.3107, 0.9727], ["O", 0.2699, 0.6833, 0.603], ["O", 0.5184, 0.7011, 0.6917], ["Zr", 0.1286, 0.4637, 0.8842], ["O", 0.7456, 0.2609, 0.5003], ["O", 0.2785, 0.9884, 0.7442], ["O", 0.4356, 0.2241, 0.5441], ["Zr", 0.2017, 0.5033, 0.6422], ["Zr", 0.4572, 0.6942, 0.6282], ["Zr", 0.9528, 0.3341, 0.8036], ["Zr", 0.6619, 0.8915, 0.8339], ["Zr", 0.2813, 0.3309, 0.5344], ["O", 0.3013, 0.8565, 0.6665], ["Zr", 0.104, 0.2148, 0.6189], ["O", 0.0557, 0.8437, 0.6753], ["O", 0.1133, 0.6198, 0.9801], ["O", 0.2684, 0.7523, 0.4933], ["Zr", 0.4758, 0.6111, 0.8654], ["O", 0.5337, 0.8891, 0.7789], ["O", 0.554, 0.7837, 0.8692], ["Er", 0.386, 0.5699, 0.7352], ["O", 0.4524, 0.2509, 0.9601], ["O", 0.4791, 0.6994, 0.5531], ["O", 0.9477, 0.3875, 0.8754], ["O", 0.7132, 0.7202, 0.4977], ["Er", 0.4712, 0.3556, 0.6117], ["O", 0.7928, 0.984, 0.956], ["O", 0.0543, 0.9953, 0.4961], ["O", 0.1103, 0.1024, 0.6728], ["Zr", 0.6305, 0.6012, 0.5403], ["O", 0.8096, 0.816, 0.8732], ["Zr", 0.6812, 0.9574, 0.6258]]}, "structure_after_r2scan": {"lattice_angstrom": [[10.88, 0.0, 0.0], [0.0, 10.88, 0.0], [0.0, 0.0, 30.586]], "sites_fractional": [["Si", 0.9825, 0.9672, 0.4492], ["Si", 0.2767, 0.2702, 0.4363], ["Si", 0.0136, 0.5144, 0.4414], ["Si", 0.2189, 0.7248, 0.446], ["Si", 0.5011, 0.0221, 0.4462], ["Si", 0.7236, 0.2228, 0.4511], ["Si", 0.4835, 0.4718, 0.4454], ["Si", 0.7623, 0.7714, 0.4504], ["Si", 0.1247, 0.3766, 0.3981], ["Si", 0.3814, 0.1271, 0.3952], ["Si", 0.1213, 0.8707, 0.4011], ["Si", 0.3751, 0.6238, 0.4042], ["Si", 0.6267, 0.3666, 0.4024], ["Si", 0.8749, 0.1206, 0.4074], ["Si", 0.6201, 0.8772, 0.4054], ["Si", 0.8696, 0.6304, 0.4026], ["Si", 0.9964, 0.2456, 0.3576], ["Si", 0.2475, 0.9983, 0.356], ["Si", 0.9961, 0.7482, 0.3555], ["Si", 0.2527, 0.502, 0.3555], ["Si", 0.5053, 0.2526, 0.3533], ["Si", 0.7491, 0.9995, 0.3586], ["Si", 0.4998, 0.7501, 0.3583], ["Si", 0.7487, 0.4998, 0.3576], ["Si", 0.125, 0.125, 0.3112], ["Si", 0.375, 0.375, 0.3112], ["Si", 0.125, 0.625, 0.3112], ["Si", 0.375, 0.875, 0.3112], ["Si", 0.625, 0.125, 0.3112], ["Si", 0.875, 0.375, 0.3112], ["Si", 0.625, 0.625, 0.3112], ["Si", 0.875, 0.875, 0.3112], ["Si", 0.0, 0.0, 0.2668], ["Si", 0.25, 0.25, 0.2668], ["Si", 0.0, 0.5, 0.2668], ["Si", 0.25, 0.75, 0.2668], ["Si", 0.5, 0.0, 0.2668], ["Si", 0.75, 0.25, 0.2668], ["Si", 0.5, 0.5, 0.2668], ["Si", 0.75, 0.75, 0.2668], ["Si", 0.125, 0.375, 0.2223], ["Si", 0.375, 0.125, 0.2223], ["Si", 0.125, 0.875, 0.2223], ["Si", 0.375, 0.625, 0.2223], ["Si", 0.625, 0.375, 0.2223], ["Si", 0.875, 0.125, 0.2223], ["Si", 0.625, 0.875, 0.2223], ["Si", 0.875, 0.625, 0.2223], ["Si", 0.0, 0.25, 0.1779], ["Si", 0.25, 0.0, 0.1779], ["Si", 0.0, 0.75, 0.1779], ["Si", 0.25, 0.5, 0.1779], ["Si", 0.5, 0.25, 0.1779], ["Si", 0.75, 0.0, 0.1779], ["Si", 0.5, 0.75, 0.1779], ["Si", 0.75, 0.5, 0.1779], ["Si", 0.125, 0.125, 0.1334], ["Si", 0.375, 0.375, 0.1334], ["Si", 0.125, 0.625, 0.1334], ["Si", 0.375, 0.875, 0.1334], ["Si", 0.625, 0.125, 0.1334], ["Si", 0.875, 0.375, 0.1334], ["Si", 0.625, 0.625, 0.1334], ["Si", 0.875, 0.875, 0.1334], ["Si", 0.0032, 0.9938, 0.0889], ["Si", 0.2526, 0.2501, 0.0889], ["Si", 0.9958, 0.5035, 0.0886], ["Si", 0.2518, 0.7497, 0.0857], ["Si", 0.4985, 0.9976, 0.0886], ["Si", 0.7484, 0.2557, 0.0887], ["Si", 0.498, 0.4996, 0.0862], ["Si", 0.7514, 0.7519, 0.0884], ["Si", 0.1264, 0.3797, 0.0466], ["Si", 0.3699, 0.1184, 0.0437], ["Si", 0.1297, 0.8792, 0.0395], ["Si", 0.3717, 0.6203, 0.0383], ["Si", 0.6308, 0.3827, 0.0402], ["Si", 0.8735, 0.1212, 0.0489], ["Si", 0.6264, 0.8753, 0.0437], ["Si", 0.8732, 0.629, 0.0417], ["Si", 0.0162, 0.2324, 0.0095], ["Si", 0.2243, 0.0306, 0.9918], ["Si", 0.0175, 0.736, 0.9979], ["Si", 0.2119, 0.517, 0.9948], ["Si", 0.5198, 0.2255, 0.0059], ["Si", 0.7316, 0.0267, 0.0014], ["Si", 0.518, 0.7375, 0.9989], ["Si", 0.7315, 0.5349, 0.9929], ["Er", 0.1542, 0.7667, 0.8324], ["O", 0.8457, 0.6105, 0.6674], ["Zr", 0.8679, 0.2495, 0.9152], ["O", 0.6267, 0.6405, 0.9838], ["Er", 0.1773, 0.1925, 0.7258], ["O", 0.1174, 0.1379, 0.9881], ["O", 0.0192, 0.3002, 0.744], ["O", 0.6579, 0.3047, 0.5801], ["O", 0.6832, 0.6461, 0.7402], ["O", 0.9311, 0.2702, 0.5982], ["O", 0.1529, 0.1768, 0.5546], ["Zr", 0.1859, 0.8258, 0.7254], ["O", 0.5145, 0.8464, 0.6163], ["Zr", 0.4072, 0.0027, 0.6472], ["O", 0.9805, 0.1084, 0.9029], ["O", 0.1178, 0.6165, 0.4583], ["O", 0.7339, 0.0323, 0.5615], ["O", 0.0364, 0.6196, 0.8676], ["Zr", 0.6127, 0.1628, 0.5406], ["O", 0.694, 0.234, 0.8982], ["O", 0.9662, 0.795, 0.9513], ["Zr", 0.6371, 0.82, 0.7261], ["O", 0.7646, 0.039, 0.8385], ["O", 0.3837, 0.4707, 0.5543], ["Zr", 0.9191, 0.9696, 0.7953], ["O", 0.4858, 0.5044, 0.9127], ["Er", 0.3919, 0.8886, 0.901], ["O", 0.2264, 0.4495, 0.9458], ["O", 0.1227, 0.3999, 0.8173], ["O", 0.3592, 0.1638, 0.6814], ["O", 0.3219, 0.3513, 0.7429], ["O", 0.2136, 0.2619, 0.8829], ["O", 0.6674, 0.5748, 0.8471], ["O", 0.8071, 0.3792, 0.6786], ["O", 0.584, 0.2974, 0.6621], ["O", 0.0067, 0.1398, 0.8149], ["O", 0.2685, 0.9734, 0.5904], ["O", 0.2336, 0.1981, 0.4806], ["O", 0.3676, 0.3774, 0.4613], ["Er", 0.902, 0.9234, 0.5487], ["O", 0.4228, 0.9926, 0.4896], ["O", 0.8042, 0.5544, 0.5633], ["O", 0.1571, 0.4699, 0.5345], ["O", 0.4591, 0.8093, 0.9586], ["Zr", 0.627, 0.189, 0.8417], ["O", 0.79, 0.0887, 0.6501], ["O", 0.7919, 0.508, 0.9449], ["O", 0.6246, 0.127, 0.9901], ["O", 0.5482, 0.9653, 0.6867], ["Zr", 0.9277, 0.9811, 0.6772], ["O", 0.8784, 0.4831, 0.7719], ["O", 0.0282, 0.9187, 0.8555], ["Zr", 0.141, 0.1024, 0.8584], ["O", 0.6093, 0.1209, 0.4656], ["O", 0.3772, 0.5009, 0.6546], ["O", 0.9252, 0.0437, 0.7366], ["O", 0.7432, 0.2978, 0.8067], ["Zr", 0.7621, 0.2618, 0.6335], ["O", 0.9454, 0.4453, 0.4805], ["O", 0.161, 0.565, 0.6965], ["O", 0.8688, 0.874, 0.4682], ["O", 0.5572, 0.5125, 0.4896], ["Zr", 0.391, 0.0198, 0.793], ["Er", 0.6752, 0.4915, 0.7852], ["Er", 0.6621, 0.533, 0.6795], ["Er", 0.8248, 0.607, 0.8861], ["O", 0.4583, 0.2891, 0.8535], ["O", 0.3108, 0.7256, 0.8721], ["O", 0.765, 0.8646, 0.7783], ["Zr", 0.3138, 0.3512, 0.8129], ["O", 0.0539, 0.8472, 0.7731], ["O", 0.5519, 0.4347, 0.73], ["Zr", 0.8907, 0.6603, 0.6086], ["O", 0.024, 0.7721, 0.5752], ["O", 0.5087, 0.1642, 0.7729], ["O", 0.2584, 0.9958, 0.9415], ["O", 0.2956, 0.4815, 0.8632], ["O", 0.0254, 0.525, 0.6076], ["O", 0.518, 0.0225, 0.8499], ["O", 0.2683, 0.9615, 0.8423], ["O", 0.4413, 0.518, 0.7999], ["Zr", 0.3816, 0.359, 0.9134], ["Er", 0.9694, 0.4674, 0.7062], ["O", 0.5842, 0.5619, 0.6108], ["O", 0.7791, 0.8101, 0.5915], ["Zr", 0.2807, 0.6193, 0.539], ["Er", 0.95, 0.4213, 0.548], ["Zr", 0.1451, 0.8568, 0.6167], ["O", 0.2582, 0.3189, 0.6058], ["O", 0.0046, 0.9976, 0.6053], ["Zr", 0.4842, 0.2641, 0.7176], ["O", 0.2649, 0.7102, 0.7658], ["O", 0.5357, 0.0824, 0.6063], ["Er", 0.2429, 0.0191, 0.5188], ["O", 0.7686, 0.8683, 0.6792], ["O", 0.1021, 0.3347, 0.6661], ["Zr", 0.906, 0.9221, 0.9097], ["O", 0.2572, 0.171, 0.8002], ["O", 0.937, 0.3002, 0.9708], ["O", 0.2503, 0.6704, 0.6016], ["O", 0.5039, 0.6881, 0.69], ["Zr", 0.1172, 0.4604, 0.8815], ["O", 0.7502, 0.2579, 0.502], ["O", 0.2698, 0.9832, 0.7433], ["O", 0.4377, 0.2319, 0.5455], ["Zr", 0.1904, 0.4826, 0.6386], ["Zr", 0.44, 0.6822, 0.6259], ["Zr", 0.942, 0.3301, 0.8004], ["Zr", 0.6508, 0.8843, 0.8329], ["Zr", 0.2712, 0.3172, 0.5352], ["O", 0.291, 0.8441, 0.6646], ["Zr", 0.0946, 0.1943, 0.617], ["O", 0.0454, 0.8294, 0.6737], ["O", 0.1124, 0.6256, 0.9824], ["O", 0.2564, 0.7697, 0.4959], ["Zr", 0.4614, 0.6076, 0.8606], ["O", 0.5228, 0.8824, 0.7778], ["O", 0.5405, 0.7789, 0.8681], ["Er", 0.37, 0.5582, 0.7303], ["O", 0.4482, 0.2666, 0.9617], ["O", 0.4584, 0.6901, 0.5526], ["O", 0.9382, 0.3785, 0.8741], ["O", 0.7061, 0.724, 0.4969], ["Er", 0.4694, 0.359, 0.6065], ["O", 0.7939, 0.0031, 0.9533], ["O", 0.0478, 0.9895, 0.4972], ["O", 0.1, 0.0853, 0.6724], ["Zr", 0.6217, 0.6091, 0.5392], ["O", 0.7967, 0.8076, 0.8758], ["Zr", 0.6713, 0.9453, 0.6224]]}, "definitions": "The barrier for holes is the channel's valence edge less the insulator's, and that for electrons is the insulator's conduction edge less the channel's. By our own rule, the glass's valence edge passes over one filled level for every 20 anions, which in oxides usually puts it 0.2 to 0.7 eV under the highest, and with nitrogen can put it further. Its conduction edge passes over up to as many empty levels that are spread over fewer than ten atoms.", "run_times": ["r²SCAN and HSE06 on the channel's crystal in our DFT code (8 atoms): 26 s on 16 vCPUs (Intel Xeon).", "melt, quench and vibrations of the glass with PET-MAD, 6 runs (97 atoms): 1,962 to 2,021 s each on 4 vCPUs (AMD EPYC).", "r²SCAN relaxation of the glass in our DFT code, 6 runs (97 atoms): 93 to 653 s each on 16 vCPUs (AMD EPYC, Intel Xeon).", "levels of the glass in our DFT code, once with HSE06 and twice with dielectric-dependent PBE0, 6 runs (97 atoms): 244 to 417 s each on 16 vCPUs (AMD EPYC, Intel Xeon).", "melt and quench of the insulator on the channel with PET-MAD, 10 runs (218 atoms): 455 to 1,350 s each on 16 vCPUs (AMD EPYC, Intel Xeon).", "r²SCAN relaxation of the stack in our DFT code, 10 runs (218 atoms): 136 to 282 s each on 16 vCPUs (AMD EPYC, Intel Xeon)."]}